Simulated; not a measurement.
{"material": "Pm-3m YbIn(110) on P6₂22 NbSi₂(10-10)", "family": "joints between two conductors", "design": {"substrate": "NbSi2", "film": "YbIn", "fit": 1}, "method": "One abrupt interface between two stoichiometric slabs in vacuum, at 0 K, with the film strained to the substrate. Indices are on the axes of each space group's standard setting. Each crystal was relaxed beforehand in r²SCAN+rVV10 in VASP. The learned potential PET-MAD ranked its faces and endings, and with D3 chose the arrangement, and but for magnetic metals and some other magnets set the film's thinning and inner displacements and each slab's far face, which DFT holds as they are. r²SCAN+rVV10 in our DFT code (PAW, 480 eV, dipole correction) relaxed up to 6 Å on each side of the interface, and the same atoms of each slab alone, for up to three pairs of endings. The values are those of the pair with the highest work of separation less the cost of its two cuts, which is the potential's less what the bare slabs gain in DFT.", "check_against_measurements": {"summary": "The works were compared with published values for 30 pairs. The 6 pairs of solid elements, whose values rest on estimated surface energies, were 0.27 J/m² off (root mean square), but the 24 of a metal on a carbide, nitride or boride, mostly measured as liquid drops and then raised by 28% (the median by which the solid metals' calculated surface energies exceed their liquids' measured surface tensions), were 1.3 J/m² too high on average, and their differences hardly beat predicting none (1.15 against 1.26 J/m²). The work functions of 41 faces, nearly all of elements, were 0.31 eV off, and 0.11 eV too low on average. Works between other compounds, and the distance, are unchecked. About a fifth of the library was added after this comparison: most of its magnets, ordered alloys and semimetals, every crystal of over 24 atoms, and those with Pr, Nd or a noble gas.", "properties": {"work of separation": {"bar": "missed, with an error in a change of 1.18 J/m², against a bar of 0.45 and 1.44 for predicting no change", "least_change_taken_as_resolved": "1.45 J/m²"}, "contact potential": {"bar": "missed, with an error in a change of 0.41 eV, against a bar of 0.30 and 0.82 for predicting no change", "least_change_taken_as_resolved": "0.45 eV"}}}, "warnings": ["Nothing tests how far the two crystals would react in time, or whether this interface could be grown. Other faces, endings or oxygen contents can give very different values."], "substrate": {"formula": "NbSi2", "space_group": "P6_222", "lattice_lengths_A": [4.785, 4.785, 6.576], "face": "(10-10)", "cells_in_the_ending": 1, "outer_planes_before_relaxing": "Si₂, Si at 0.7 Å, Nb₂ at 1.4 Å, Si at 2.2 Å", "on_the_relaxed_bare_face": "each element's outermost atom lies at a depth of 0.0 Å for Si and 1.1 Å for Nb", "bare_work_function_eV": 4.45}, "film": {"formula": "YbIn", "space_group": "Pm-3m", "lattice_lengths_A": [3.741, 3.741, 3.741], "face": "(110)", "cells_in_the_ending": 1, "outer_planes_before_relaxing": "YbIn, YbIn at 2.6 Å", "on_the_relaxed_bare_face": "each element's outermost atom lies at a depth of 0.0 Å for Yb and 0.0 Å for In", "note": "The lattice lengths are the unstrained crystal's, and the bare levels the strained film's.", "bare_work_function_eV": 3.67}, "fit": "3 cells of YbIn(110) on 2 of NbSi₂(10-10), with [1-11] along [0001], in 62.9 Å² and 84 atoms; the film is strained by +4.4% and +1.5% in the plane and −1.5% along its normal", "values": {"work_of_separation_J_per_m2": 2.41, "shortest_distance_across_A": 2.66, "contact_potential_eV": -0.78}, "standard_errors": {}, "definitions": {"work_of_separation_J_per_m2": "The energy to part the interface into two relaxed slabs, with the film still strained.", "shortest_distance_across_A": "The shortest distance between an atom of the substrate and one of the film.", "contact_potential_eV": "The film's work function less the substrate's, on the bare faces that join."}, "search": ["the learned potential PET-MAD, with D3's dispersion, relaxed 48 placings of 3 pairs of endings, and has a work of separation of 2.18 J/m² for this one", "NbSi₂ ends, before relaxing and in one cell of its face, in Si₂, Si at 0.7 Å, Nb₂ at 1.4 Å, Si at 2.2 Å", "YbIn ends, before relaxing and in one cell of its face, in YbIn, YbIn at 2.6 Å", "the potential has no spin, and was given Ca in place of Yb"], "other_endings": ["in the same DFT with NbSi₂ ending in Nb, Si₂ at 0.7 Å, Si at 1.3 Å, Nb₂ at 2.1 Å, which ranks 0.13 J/m² behind: contact potential +0.07 eV and work of separation 2.29 J/m², with a bare work function of 3.60 eV for NbSi₂ and In–Si nearest across (its joined cell's furthest atom, of Yb, moved 1.09 Å)", "in the same DFT with NbSi₂ ending in Si₂, Nb at 0.7 Å, Si₂ at 1.3 Å, Si at 2.0 Å, which ranks 0.27 J/m² behind: contact potential −1.13 eV and work of separation 2.41 J/m², with a bare work function of 4.81 eV for NbSi₂ and In–Si nearest across (its joined cell's furthest atom, of Si, moved 0.50 Å)"], "bonding": "shortest distance across 2.66 Å (In–Si, the film's atom first); contacts within 1.17 times their covalent radii and 0.7 Å of both atoms' shortest: In–Si 9.5 per nm² at 2.66–2.95 Å, Yb–Si 19.1 per nm² at 2.85–3.25 Å, Yb–Nb 3.2 per nm² at 3.30 Å", "structure": {"cell_A": [[0.0, 6.576, 0.0], [-9.569, 0.0, 0.0], [0.0, 0.0, 38.4]], "symbols": "Nb Si Si Si Nb Nb Si Si Si Nb Si Si Si Nb Nb Si Si Si Nb Si Si Si Nb Nb Si Si Si Nb Si Si Si Nb Nb Si Si Si Nb Si Si Si Nb Nb Si Si Si Nb Si Si Si Nb Nb Si Si Si Yb In Yb In Yb In Yb In Yb In Yb In Yb In Yb In Yb In Yb In Yb In Yb In Yb In Yb In Yb In", "substrate_atoms": 54, "positions_from_the_learned_potential_A": [[-0.0, 2.19, 7.04], [-3.65, 6.56, 7.43], [-1.13, 4.39, 7.44], [-2.4, 2.19, 8.07], [-1.18, 0.02, 8.86], [-3.6, 4.37, 8.86], [-9.57, 2.19, 9.66], [-1.16, 4.38, 10.23], [-3.63, 0.0, 10.23], [-2.39, 2.19, 10.94], [-1.13, 6.57, 11.56], [-3.65, 4.39, 11.56], [-4.78, 2.19, 12.22], [-3.59, 0.0, 12.98], [-1.2, 4.38, 12.98], [-2.39, 2.19, 13.77], [-3.54, 4.37, 14.39], [-1.25, 0.01, 14.39], [-0.01, 2.19, 15.05], [-3.51, 6.56, 15.66], [-1.27, 4.4, 15.66], [-2.39, 2.19, 16.47], [-1.16, 6.57, 17.12], [-3.63, 4.39, 17.11], [-9.49, 2.16, 17.89], [-1.3, 4.18, 18.26], [-3.49, 0.21, 18.26], [-4.79, 2.19, 7.04], [-8.44, 6.56, 7.43], [-5.92, 4.39, 7.44], [-7.18, 2.19, 8.07], [-5.96, 0.02, 8.86], [-8.39, 4.37, 8.86], [-4.78, 2.19, 9.66], [-5.94, 4.38, 10.23], [-8.41, 0.0, 10.23], [-7.18, 2.19, 10.94], [-5.92, 6.57, 11.56], [-8.43, 4.39, 11.56], [-9.57, 2.19, 12.22], [-8.37, 0.0, 12.98], [-5.98, 4.38, 12.98], [-7.18, 2.19, 13.77], [-8.32, 4.38, 14.37], [-6.03, 0.0, 14.38], [-4.78, 2.19, 15.04], [-8.3, 0.0, 15.67], [-6.06, 4.38, 15.67], [-7.18, 2.19, 16.44], [-5.94, 6.56, 17.04], [-8.41, 4.4, 17.04], [-4.87, 2.22, 17.86], [-6.19, 4.27, 18.41], [-8.16, 0.1, 18.39], [-5.59, 0.02, 31.36], [-5.59, 3.3, 31.14], [-7.19, 2.21, 28.48], [-4.0, 1.12, 28.67], [-5.59, 0.02, 25.86], [-5.59, 3.31, 25.86], [-7.19, 2.19, 23.32], [-3.99, 1.23, 23.14], [-5.61, 0.05, 20.36], [-5.69, 3.3, 20.83], [-2.4, 2.21, 31.36], [-2.4, 5.5, 31.14], [-4.0, 4.4, 28.48], [-0.81, 3.31, 28.67], [-2.4, 2.21, 25.86], [-2.4, 5.5, 25.86], [-3.93, 4.49, 23.18], [-0.82, 3.21, 23.14], [-2.4, 2.21, 20.1], [-2.38, 5.5, 20.38], [-8.78, 4.4, 31.36], [-8.78, 1.11, 31.14], [-0.81, 0.02, 28.48], [-7.19, 5.5, 28.67], [-8.78, 4.4, 25.86], [-8.78, 1.11, 25.86], [-0.85, 6.51, 23.18], [-7.17, 5.48, 23.1], [-8.76, 4.35, 20.36], [-8.69, 1.11, 20.79]], "relaxed_positions_A": [[-0.0, 2.19, 7.04], [-3.65, 6.56, 7.43], [-1.13, 4.39, 7.44], [-2.4, 2.19, 8.07], [-1.18, 0.02, 8.86], [-3.6, 4.37, 8.86], [-9.57, 2.19, 9.66], [-1.16, 4.38, 10.23], [-3.63, 0.0, 10.23], [-2.39, 2.19, 10.94], [-1.13, 6.57, 11.56], [-3.65, 4.39, 11.56], [-4.78, 2.19, 12.22], [-3.59, 0.0, 12.98], [-1.2, 4.38, 12.98], [-2.39, 2.19, 13.75], [-3.54, 4.38, 14.41], [-1.24, -0.0, 14.41], [-0.01, 2.19, 15.05], [-3.49, 6.58, 15.72], [-1.29, 4.37, 15.72], [-2.39, 2.19, 16.43], [-1.11, 6.58, 17.17], [-3.67, 4.38, 17.17], [-9.48, 2.17, 18.05], [-1.32, 4.21, 18.33], [-3.47, 0.17, 18.33], [-4.79, 2.19, 7.04], [-8.44, 6.56, 7.43], [-5.92, 4.39, 7.44], [-7.18, 2.19, 8.07], [-5.96, 0.02, 8.86], [-8.39, 4.37, 8.86], [-4.78, 2.19, 9.66], [-5.94, 4.38, 10.23], [-8.41, 0.0, 10.23], [-7.18, 2.19, 10.94], [-5.92, 6.57, 11.56], [-8.43, 4.39, 11.56], [-9.57, 2.19, 12.22], [-8.37, 0.0, 12.98], [-5.98, 4.38, 12.98], [-7.18, 2.19, 13.76], [-8.33, 4.38, 14.38], [-6.03, -0.0, 14.38], [-4.78, 2.19, 15.05], [-8.29, 0.03, 15.72], [-6.06, 4.35, 15.72], [-7.18, 2.19, 16.4], [-5.89, 6.59, 17.05], [-8.46, 4.37, 17.05], [-4.87, 2.21, 18.05], [-6.29, 4.36, 18.42], [-8.06, 0.02, 18.42], [-5.58, 0.0, 31.22], [-5.58, 3.29, 30.99], [-7.18, 2.2, 28.33], [-4.0, 1.11, 28.53], [-5.58, 0.0, 25.71], [-5.58, 3.29, 25.71], [-7.18, 2.19, 23.2], [-3.96, 1.18, 23.04], [-5.59, 0.01, 20.33], [-5.56, 3.25, 20.72], [-2.39, 2.2, 31.22], [-2.39, 5.48, 30.99], [-3.99, 4.39, 28.33], [-0.81, 3.3, 28.53], [-2.4, 2.2, 25.71], [-2.4, 5.48, 25.71], [-3.95, 4.45, 23.15], [-0.83, 3.22, 23.04], [-2.39, 2.19, 20.03], [-2.39, 5.48, 20.51], [-8.77, 4.39, 31.22], [-8.77, 1.1, 30.99], [-0.8, 0.01, 28.33], [-7.19, 5.49, 28.53], [-8.77, 4.39, 25.71], [-8.77, 1.1, 25.71], [-0.83, 6.52, 23.15], [-7.18, 5.48, 23.05], [-8.77, 4.38, 20.33], [-8.8, 1.13, 20.72]], "largest_force_eV_per_A": 0.04}, "run_times": ["structure search with the learned potential PET-MAD and D3 (84 atoms): 218 s on 16 vCPUs (AMD EPYC).", "r²SCAN+rVV10 relaxation of a slab in our DFT code, 4 runs (30 to 84 atoms): 280 to 758 s each on 16 vCPUs (AMD EPYC).", "r²SCAN+rVV10 single point of a slab in our DFT code, 4 runs (30 to 84 atoms): 200 to 884 s each on 16 vCPUs (AMD EPYC).", "r²SCAN+rVV10 relaxation of a slab in our DFT code, 3 runs (54 atoms): 49 to 51 s each on 16 vCPUs (AMD EPYC).", "r²SCAN+rVV10 single point of a slab in our DFT code, 3 runs (54 atoms): 31 to 46 s each on 16 vCPUs (AMD EPYC)."]}